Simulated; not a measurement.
{"formula": "MgBeO2", "space_group": "Pna2_1", "property": "surface energy and band edges", "of": {"face": "(1 1 0)", "terminations": ["BeO, with BeO at 0.41 Å beneath it as cut", "O, with Be at 0.20 Å, O at 0.38 Å and Mg at 0.53 Å beneath it as cut"]}, "method": {"name": "r²SCAN on a slab, with HSE06 for the band edges that are marked so", "program": "dft", "known_error": "In our tests on ten faces, ionisation energies were on average 0.4 eV off in HSE06 and 0.8 in r²SCAN, and up to 1.1 and 1.7 too low (MgO), and seven faces' affinities 0.3 and 0.4 eV off on average, and up to 0.9 and 1.2; the surface energy is untested."}, "notes": ["The band edges are the crystal's own, and leave out the face's states in the gap, which either side may hold.", "The cut breaks 10.8 Be–O (1.63 to 1.71 Å) and 5.4 Mg–O (1.93 to 1.95 Å) bonds per nm², for the two new faces together.", "The slab's two sides differ, so its energy and stress are their means, and any pair of numbers is in the order of the terminations.", "The slab is bare and stoichiometric. A learned potential (PET-OMat) chose its cut and starting positions, from which r²SCAN relaxed it, with its middle held. A reconstruction may have been missed.", "The remaining notes are on the crystal's structure and ground state.", "The gap in r²SCAN is typically 20 to 30% too narrow, by our tests."], "structure": {"cell": {"a": 5.135, "b": 6.017, "c": 4.679}, "sites": [["Mg", "4a", 0.099, 0.1213, 0], ["Be", "4a", 0.0703, 0.6247, 0.0152], ["O", "4a", 0.0468, 0.5982, 0.3634], ["O", "4a", 0.1083, 0.1504, 0.4261]], "relaxed_in": "r²SCAN", "starting_structure": "a calculated one from the Alexandria database", "slab": {"atoms": 80, "thickness_A": 19.5, "surface_cell": {"a": 4.68, "b": 7.91, "gamma": 90.0}}}, "values": {"mean_surface_energy_J_per_m2": 1.35, "ionisation_energy_eV": [7.77, 6.66], "electron_affinity_eV": [2.2, 1.09], "ionisation_energy_hse06_eV": [8.53, 7.39], "electron_affinity_hse06_eV": [1.98, 0.84], "filled_surface_states_above_valence_top_eV": 0.15, "empty_surface_states_below_conduction_bottom_eV": 1.01, "mean_tensile_surface_stress_averaged_over_directions_N_per_m": -0.6, "outer_atoms_move_out_from_slab_middle_A": [{"Be": -0.34, "O": -0.1}, {"O": -0.06}]}, "ground_state": {"method": "r²SCAN", "program": "dft", "energy_above_hull_meV_per_atom": 103, "magnetic_order": "none"}, "run_times": {"this_property": ["The learned potential PET-OMat, first guess at the structure, which DFT may not use (16 atoms): 7 s on 4 vCPUs (Intel Xeon).", "The learned potential PET-OMat, screening and relaxations of candidate slabs, 3 runs (at most 128 atoms): from 44 s (1 face) to 6.3 min (13 faces) on 16 vCPUs (AMD EPYC), summing to 10 min.", "r²SCAN relaxation in a fixed cell, 6 runs (cell with vacuum): from 11 s (32 atoms, 16 k-points, 4 steps) to 40 s (80 atoms, 12 k-points, 5 steps) on 16 vCPUs (Intel Xeon), summing to 2.4 min.", "r²SCAN single point, 7 runs: from 13 s (16 atoms, 100 k-points) to 46 s (32 atoms, 20 k-points, cell with vacuum) on 4 vCPUs (Intel Xeon), summing to 2.9 min.", "r²SCAN single point, 6 runs (cell with vacuum): from 5 s (48 atoms, 6 k-points) to 62 s (80 atoms, 15 k-points) on 16 vCPUs, summing to 1.9 min.", "r²SCAN single point with band energies, 3 runs (cell with vacuum): from 20 s (48 atoms, 20 k-points, bands at 38 k-points) to 53 s (80 atoms, 15 k-points, bands at 29 k-points) on 16 vCPUs (AMD EPYC), summing to 1.7 min.", "r²SCAN single point with band energies, 2 runs (16 atoms, bands at 1 k-point): 8 s (36 k-points) and 9 s (54 k-points) on 4 vCPUs (Intel Xeon).", "HSE06 single point with band energies (16 atoms, 36 k-points, bands at 1 k-point): 12 s on 16 vCPUs (Intel Xeon).", "HSE06 single point, 3 runs (cell with vacuum): from 23 s (48 atoms, 6 k-points) to 40 s (32 atoms, 6 k-points) on 16 vCPUs, summing to 99 s.", "Together these used 5.0 vCPU-hours.", "These runs were for 3 cuts of its faces together."]}}